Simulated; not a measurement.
{"what": "Decomposition of Sc(Me-amd)Cp2 in the gas", "formula": "ScC14H19N2", "abbreviations": {"Me-amd": "N,N'-dimethylacetamidinate, C4H9N2", "CpH": "cyclopentadiene, C5H6", "Cp": "cyclopentadienyl, C5H5"}, "about": "The first step by which one uncharged molecule falls into two, in the gas, which competes with atomic layer deposition. Routes of several steps, chains of radicals, reactions between molecules and those on surfaces weren't searched, and any of them can be far faster. The molecule is a precursor, a co-reactant or a possible by-product of a cycle that deposits a conductor, and may never have been made. Formulas show which atoms are joined, and no multiple bonds.", "method": {"program": "The DFT code, in Gaussian basis sets, with all electrons and scalar relativity (X2C), but for the values that are marked as in plane waves.", "search": "The learned potential OrbMol-v2 searched each species' shapes, conformers and spins. It also ranked the breaking of every bond outside a ring, and the usual eliminations, in which an atom or group moves through a ring of up to six to another that then leaves. It sought the saddles of up to six with low products. DFT followed the loss of each ligand from a metal, and what the potential found likeliest of the rest. Retro-ene steps, those that break two bonds of a ring, and most within one alkyl group weren't searched.", "structures": "The lowest few forms of each low spin, and the saddles, were relaxed in PBE0-D3(BJ), which also gave the harmonic vibrations. That used x2c-TZVPPall on C and H, and the energies' basis on other atoms.", "energies": "Single points on those structures, each with a search for lower electronic states, in x2c-TZVPPall (quadruple zeta from K on) with added diffuse functions, and with no counterpoise correction. Open shells are unrestricted, and so is a singlet where that lowers it. Each species has the spin that is lowest in ωB97M-V, which is the main method, and a saddle has the molecule's. ωB97M(2) is a double hybrid, which can fail badly for a partly filled d shell.", "CCSD(T)": "On restricted Hartree–Fock orbitals, in x2c-TZVPPall, plus MP2's change on going to x2c-QZVPPall with added diffuse functions. Hf to Hg instead have cc-pwCVTZ-PP and cc-pwCVQZ-PP, with core potentials. The valence is correlated, with any shells just under it. It isn't extrapolated to a complete basis.", "plane_waves": "Four functionals that are used on metals' surfaces are shown for comparison, and enter no rate. They are PAW single points on the same structures and spins, with 10 Å or more between periodic images, and cutoffs centred on 510 or 570 eV. RPBE has no dispersion, and optB88-vdW is close kin to rev-vdW-DF2, so their agreement shows little.", "thermal_terms": "An ideal gas of rigid rotors with unscaled harmonic vibrations, in one conformer. The entropy of modes under about 100 cm⁻¹ is damped by Grimme's formula. All the methods share these terms, and the spin–orbit shift.", "charges_and_bond_orders": "Intrinsic charges come from the DFT code's own form of intrinsic atomic orbitals, and bond orders are Wiberg–Mayer indices in similar orbitals.", "rates": "A channel with a saddle has transition-state theory's rate, with no tunnelling. One without is a rough ceiling, as no path was calculated: the equilibrium constant, times the rate at which its products would rejoin at every collision of hard spheres 5 Å across. That ceiling and kT/h cap every channel. A barrier to rejoining, a change of spin or the need to line up can make the real rate lower by powers of ten. Each is then slowed to 100 Pa of N2 by Lindemann and Hinshelwood's formula, with strong collisions and harmonic states. They're forward rates alone, and an error of 10 kJ/mol changes one 8-fold at 300 °C. The shared entropies' error can be tenfold too, and isn't in the spread."}, "check_against_measurements": "A check on 9 measured activation energies (of β-hydride elimination from alkyls of B, Al and Ga, and of the decay of SiH4, Si2H6 and GeH4) missed its marks, as only 5 gave a saddle in PBE0. With ωB97M-V added for such saddles, 9 of the same cases give one, and ωB97M-V is off by a mean of 10 kJ/mol (6.3%), and most on Si2H6, whose saddle lies under its products. Its changes between like molecules are 83% off, and too few are clear for a verdict. On 30 measured transition metals' bond enthalpies (nearly all to F, Cl or methyl, and none of them to Zr or Hf), ωB97M-V is off by a mean of 18 kJ/mol (4.8%), and passes the marks that were set beforehand. On 36 measured main-group bond enthalpies (nearly all to H, halogens or alkyls, and none of them to Ga or In), ωB97M-V is off by a mean of 10 kJ/mol (3.1%), and passes the marks that were set beforehand. Those had too few cases like this molecule's fastest channel to check it. Against 5 measured rates of silanes' and aluminium alkyls' eliminations at high pressure, the rates were off by a mean factor of 18.1 in ωB97M-V, 19.8 in PBE0-D3(BJ) and 86.0 in r²SCAN-D4. As free-energy barriers, in ωB97M-V, 8 differences between them of over 0.2 eV (0.68 on average) were 29% off, and 100% had the right sign. So ωB97M-V missed our pass mark (tenfold, with differences under 50% off and 85% right in sign). No transition metal's rate was checked, nor the slowing at low pressure.", "searched": {"starts_of_the_molecule": 36, "channels_ranked_by_the_learned_potential": 16, "saddles_sought": 3, "saddles_that_it_found": 2}, "doubts": ["The total lacks Sc(Me-amd)Cp2 → ScHCp2 + CH3NC(CH3)NCH2, which has no rate but may be faster.", "Some of these results are doubtful; see the notes after them."], "channels": [{"reaction": "Sc(Me-amd)Cp2 → Sc(CH3)Cp2 + CH3NCNCH3", "how": "C moves from C to Sc, in a form in which a ligand has partly or wholly let go of the metal", "products_less_the_molecule": {"enthalpy_at_298_K_kJ_per_mol": {"ωB97M-V": 296.5, "PBE0-D3(BJ)": 298.0, "r²SCAN-D4": 289.3, "ωB97M(2)": 303.8, "CCSD(T)": 307.3}, "agreement": "They agree on its sign, and span 18 kJ/mol, or 6% of ωB97M-V's.", "the_same_in_plane_waves": {"rev-vdW-DF2": 283.0, "r²SCAN+rVV10": 294.3, "optB88-vdW": 285.0, "RPBE": 206.7}, "PBE0-D3(BJ)_entropy_at_298_K_and_1_bar_J_per_mol_K": 200}, "saddle": {"notes": "It's the lowest of 32 tries with the learned potential, refined in PBE0-D3(BJ). Only the potential's own saddle, which lies close by, was followed downhill to both sides. At the saddle these bonds of the molecule are already open: Sc–N (3.89 Å). So it may join an isomer of the molecule to a complex of the products. The opening's own barrier wasn't calculated, which makes the rate a ceiling for this route, and another molecule's saddle may be of another kind. In ωB97M-V's enthalpy it lies below the separate products.", "over_the_molecule": {"enthalpy_at_298_K_kJ_per_mol": {"ωB97M-V": 245.3, "PBE0-D3(BJ)": 243.2, "r²SCAN-D4": 226.7, "ωB97M(2)": 246.2, "CCSD(T)": 245.7}, "agreement": "They agree on its sign, and span 19 kJ/mol, or 8% of ωB97M-V's.", "the_same_in_plane_waves": {"rev-vdW-DF2": 219.4, "r²SCAN+rVV10": 227.9, "optB88-vdW": 216.5, "RPBE": 214.8}, "PBE0-D3(BJ)_entropy_at_298_K_and_1_bar_J_per_mol_K": -8}, "in_PBE0-D3(BJ)": {"imaginary_wavenumber_cm⁻¹": 312, "breaking": [{"bond": "C–C", "length_Å": 2.305, "PBE0_order": 0.25}, {"bond": "Sc–N", "length_Å": 3.892, "PBE0_order": 0.04}], "forming": [{"bond": "Sc–C", "length_Å": 2.302, "PBE0_order": 0.51}], "atoms_Å": "Sc 0.000 0.000 0.000; C -3.498 0.858 -3.214; H -4.553 0.910 -3.483; H -3.026 0.070 -3.807; H -3.038 1.813 -3.479; N -3.389 0.622 -1.809; C -2.518 0.163 -1.098; C -0.586 1.104 -1.934; H -1.034 2.096 -1.910; H -0.767 0.643 -2.905; H 0.512 1.257 -1.883; N -2.124 -0.469 -0.080; C -3.009 -1.420 0.567; H -2.565 -2.417 0.545; H -3.147 -1.136 1.612; H -3.984 -1.451 0.079; C 2.025 -1.163 -0.846; H 2.878 -0.567 -1.134; C 0.969 -1.569 -1.695; H 0.866 -1.323 -2.740; C 0.073 -2.335 -0.935; H -0.845 -2.775 -1.295; C 0.564 -2.403 0.387; H 0.102 -2.922 1.214; C 1.780 -1.694 0.433; H 2.404 -1.565 1.303; C 1.484 1.316 1.497; H 2.549 1.148 1.441; C 0.576 0.627 2.330; H 0.824 -0.158 3.028; C -0.708 1.157 2.101; H -1.621 0.837 2.580; C -0.601 2.160 1.120; H -1.416 2.733 0.707; C 0.756 2.261 0.752; H 1.162 2.939 0.016"}}, "ceiling_on_the_forward_rate_at_300_°C": {"log10_per_s_in_100_Pa_of_N2": {"ωB97M-V": -9.5, "PBE0-D3(BJ)": -9.3, "r²SCAN-D4": -7.8, "ωB97M(2)": -9.6, "CCSD(T)": -9.6}, "in_ωB97M-V": {"at_high_pressure": {"log10_per_s": -9.5, "Arrhenius_energy_kJ_per_mol": 253, "log10_of_the_prefactor_per_s": 13.5}, "log10_of_the_share_of_10_Pa_of_this_reactant_that_this_step_alone_would_split_at_equilibrium": -6.2}}}, {"reaction": "Sc(Me-amd)Cp2 → Sc(CH3NC(CH2)NCH3)Cp + CpH", "how": "H moves from C to C through a ring of 6 atoms, and the bond between that C and Sc breaks", "products_less_the_molecule": {"enthalpy_at_298_K_kJ_per_mol": {"ωB97M-V": 304.5, "PBE0-D3(BJ)": 298.6, "r²SCAN-D4": 298.0, "ωB97M(2)": 307.8, "CCSD(T)": 301.4}, "agreement": "They agree on its sign, and span 10 kJ/mol, or 3% of ωB97M-V's.", "the_same_in_plane_waves": {"rev-vdW-DF2": 281.5, "r²SCAN+rVV10": 303.4, "optB88-vdW": 287.4, "RPBE": 214.9}, "PBE0-D3(BJ)_entropy_at_298_K_and_1_bar_J_per_mol_K": 166}, "saddle": {"notes": "It's the lowest of 24 tries with the learned potential, refined in PBE0-D3(BJ). It was followed downhill to both sides in PBE0-D3(BJ). In ωB97M-V's enthalpy it lies below the separate products.", "over_the_molecule": {"enthalpy_at_298_K_kJ_per_mol": {"ωB97M-V": 242.3, "PBE0-D3(BJ)": 215.2, "r²SCAN-D4": 201.7, "ωB97M(2)": 237.7, "CCSD(T)": 230.5}, "agreement": "They agree on its sign, and span 41 kJ/mol, or 17% of ωB97M-V's.", "the_same_in_plane_waves": {"rev-vdW-DF2": 190.4, "r²SCAN+rVV10": 202.0, "optB88-vdW": 193.8, "RPBE": 202.1}, "PBE0-D3(BJ)_entropy_at_298_K_and_1_bar_J_per_mol_K": -48}, "in_PBE0-D3(BJ)": {"imaginary_wavenumber_cm⁻¹": 667, "breaking": [{"bond": "C–H", "length_Å": 1.688, "PBE0_order": 0.25}, {"bond": "Sc–C", "length_Å": 3.131, "PBE0_order": 0.03}], "forming": [{"bond": "C–H", "length_Å": 1.262, "PBE0_order": 0.6}], "atoms_Å": "Sc 0.000 0.000 0.000; C -0.152 1.495 -2.957; H -0.980 1.890 -3.559; H 0.453 0.860 -3.621; H 0.468 2.340 -2.656; N -0.623 0.812 -1.790; C -1.446 -0.263 -1.929; C -1.624 -0.943 -3.135; H -1.391 -0.448 -4.068; H -2.323 -1.765 -3.189; H -0.169 -1.639 -2.636; N -1.762 -0.796 -0.716; C -2.597 -1.957 -0.653; H -2.765 -2.225 0.391; H -3.578 -1.778 -1.110; H -2.164 -2.835 -1.154; C 1.898 -1.029 -1.936; H 2.292 -0.387 -2.710; C 0.909 -2.082 -2.154; H 1.088 -2.765 -2.987; C 0.729 -2.680 -0.834; H 0.077 -3.515 -0.622; C 1.531 -2.038 0.081; H 1.623 -2.282 1.129; C 2.264 -1.003 -0.610; H 2.995 -0.344 -0.165; C 1.043 1.781 1.391; H 1.852 2.367 0.978; C 1.178 0.590 2.134; H 2.108 0.112 2.404; C -0.114 0.146 2.482; H -0.349 -0.741 3.052; C -1.047 1.059 1.950; H -2.121 0.985 2.021; C -0.331 2.070 1.276; H -0.764 2.902 0.741"}}, "forward_rate_at_300_°C": {"log10_per_s_in_100_Pa_of_N2": {"ωB97M-V": -11.2, "PBE0-D3(BJ)": -8.7, "r²SCAN-D4": -8.4, "ωB97M(2)": -10.7, "CCSD(T)": -10.1}, "in_ωB97M-V": {"at_high_pressure": {"log10_per_s": -11.2, "Arrhenius_energy_kJ_per_mol": 252, "log10_of_the_prefactor_per_s": 11.8}, "log10_of_the_share_of_10_Pa_of_this_reactant_that_this_step_alone_would_split_at_equilibrium": -7.4}}}, {"reaction": "Sc(Me-amd)Cp2 → Sc(Me-amd)Cp + Cp", "how": "a ligand leaves the metal", "products_less_the_molecule": {"enthalpy_at_298_K_kJ_per_mol": {"ωB97M-V": 403.6, "PBE0-D3(BJ)": 393.5, "r²SCAN-D4": 390.7, "ωB97M(2)": 418.4, "CCSD(T)": 416.8}, "agreement": "They agree on its sign, and span 28 kJ/mol, or 7% of ωB97M-V's.", "the_same_in_plane_waves": {"rev-vdW-DF2": 390.5, "r²SCAN+rVV10": 394.7, "optB88-vdW": 392.5, "RPBE": 315.6}, "PBE0-D3(BJ)_entropy_at_298_K_and_1_bar_J_per_mol_K": 210}, "ceiling_on_the_forward_rate_at_300_°C": {"log10_per_s_in_100_Pa_of_N2": {"ωB97M-V": -16.0, "PBE0-D3(BJ)": -15.1, "r²SCAN-D4": -14.8, "ωB97M(2)": -17.3, "CCSD(T)": -17.2}, "in_ωB97M-V": {"at_high_pressure": {"log10_per_s": -16.0, "Arrhenius_energy_kJ_per_mol": 403, "log10_of_the_prefactor_per_s": 20.7}, "log10_of_the_share_of_10_Pa_of_this_reactant_that_this_step_alone_would_split_at_equilibrium": -10.9}}}, {"reaction": "Sc(Me-amd)Cp2 → Sc(CH3NC(CH3)NCH2)Cp2 + H", "how": "a covalent bond breaks", "products_less_the_molecule": {"enthalpy_at_298_K_kJ_per_mol": {"ωB97M-V": 356.6, "PBE0-D3(BJ)": 340.3, "r²SCAN-D4": 334.9, "ωB97M(2)": 360.7}, "agreement": "They agree on its sign, and span 26 kJ/mol, or 7% of ωB97M-V's.", "the_same_in_plane_waves": {"rev-vdW-DF2": 342.3, "r²SCAN+rVV10": 335.2, "optB88-vdW": 340.4, "RPBE": 323.0}, "PBE0-D3(BJ)_entropy_at_298_K_and_1_bar_J_per_mol_K": 105}, "ceiling_on_the_forward_rate_at_300_°C": {"log10_per_s_in_100_Pa_of_N2": {"ωB97M-V": -16.1, "PBE0-D3(BJ)": -14.6, "r²SCAN-D4": -14.1, "ωB97M(2)": -16.5}, "in_ωB97M-V": {"at_high_pressure": {"log10_per_s": -16.1, "Arrhenius_energy_kJ_per_mol": 363, "log10_of_the_prefactor_per_s": 17.0}, "log10_of_the_share_of_10_Pa_of_this_reactant_that_this_step_alone_would_split_at_equilibrium": -11.3}}}, {"reaction": "Sc(Me-amd)Cp2 → ScCp2 + Me-amd", "how": "a ligand leaves the metal", "products_less_the_molecule": {"enthalpy_at_298_K_kJ_per_mol": {"ωB97M-V": 433.4, "PBE0-D3(BJ)": 420.9, "r²SCAN-D4": 421.4, "ωB97M(2)": 456.8, "CCSD(T)": 461.3}, "agreement": "They agree on its sign, and span 40 kJ/mol, or 9% of ωB97M-V's.", "the_same_in_plane_waves": {"rev-vdW-DF2": 424.3, "r²SCAN+rVV10": 424.4, "optB88-vdW": 429.9, "RPBE": 343.6}, "PBE0-D3(BJ)_entropy_at_298_K_and_1_bar_J_per_mol_K": 209}, "ceiling_on_the_forward_rate_at_300_°C": {"log10_per_s_in_100_Pa_of_N2": {"ωB97M-V": -18.8, "PBE0-D3(BJ)": -17.7, "r²SCAN-D4": -17.7, "ωB97M(2)": -20.9, "CCSD(T)": -21.3}, "in_ωB97M-V": {"at_high_pressure": {"log10_per_s": -18.8, "Arrhenius_energy_kJ_per_mol": 432, "log10_of_the_prefactor_per_s": 20.6}, "log10_of_the_share_of_10_Pa_of_this_reactant_that_this_step_alone_would_split_at_equilibrium": -12.2}}}, {"reaction": "Sc(Me-amd)Cp2 → ScHCp2 + CH3NC(CH3)NCH2", "how": "an elimination", "products_less_the_molecule": {"enthalpy_at_298_K_kJ_per_mol": {"ωB97M-V": 323.6, "PBE0-D3(BJ)": 335.6, "r²SCAN-D4": 334.7, "ωB97M(2)": 332.7, "CCSD(T)": 331.3}, "agreement": "They agree on its sign, and span 12 kJ/mol, or 4% of ωB97M-V's.", "the_same_in_plane_waves": {"rev-vdW-DF2": 318.0, "r²SCAN+rVV10": 337.8, "optB88-vdW": 322.2, "RPBE": 252.2}, "PBE0-D3(BJ)_entropy_at_298_K_and_1_bar_J_per_mol_K": 186}, "saddle": "In 24 tries the learned potential found no saddle that joins these, which doesn't show that there is none. It has no rate."}], "these_channels_together": {"conditions": "10 Pa of the vapour in 100 Pa of N2. In ωB97M-V at 300 °C the fastest is Sc(Me-amd)Cp2 → Sc(CH3)Cp2 + CH3NCNCH3, which has only a ceiling. It's for single molecules, with no oligomer counted.", "fastest_of_them_at_300_°C": {"ωB97M-V": "Sc(Me-amd)Cp2 → Sc(CH3)Cp2 + CH3NCNCH3", "PBE0-D3(BJ)": "Sc(Me-amd)Cp2 → Sc(CH3NC(CH2)NCH3)Cp + CpH", "r²SCAN-D4": "Sc(Me-amd)Cp2 → Sc(CH3)Cp2 + CH3NCNCH3", "ωB97M(2)": "Sc(Me-amd)Cp2 → Sc(CH3)Cp2 + CH3NCNCH3", "CCSD(T)": "Sc(Me-amd)Cp2 → Sc(CH3)Cp2 + CH3NCNCH3"}, "log10_of_the_ceiling_on_the_forward_rate_per_s": {"100 °C": {"ωB97M-V": -21.8, "PBE0-D3(BJ)": -21.5, "r²SCAN-D4": -20.2, "ωB97M(2)": -22.2, "CCSD(T)": -22.6}, "200 °C": {"ωB97M-V": -14.4, "PBE0-D3(BJ)": -13.9, "r²SCAN-D4": -12.3, "ωB97M(2)": -14.4, "CCSD(T)": -14.2}, "300 °C": {"ωB97M-V": -9.5, "PBE0-D3(BJ)": -8.6, "r²SCAN-D4": -7.7, "ωB97M(2)": -9.6, "CCSD(T)": -9.4}, "400 °C": {"ωB97M-V": -6.1, "PBE0-D3(BJ)": -5.5, "r²SCAN-D4": -4.3, "ωB97M(2)": -6.1, "CCSD(T)": -6.0}}, "spread_across_methods_in_powers_of_ten": {"100 °C": 2.5, "200 °C": 2.1, "300 °C": 1.8, "400 °C": 1.8}, "°C_at_which_the_ceiling_on_the_forward_rate_reaches_0.01_per_s": {"ωB97M-V": 575, "PBE0-D3(BJ)": 555, "r²SCAN-D4": 500, "ωB97M(2)": 575, "CCSD(T)": 575}, "°C_at_which_Sc(Me-amd)Cp2 → Sc(CH3)Cp2 + CH3NCNCH3_alone_would_split_1%_of_10_Pa_of_its_reactant_at_equilibrium": {"ωB97M-V": 550, "PBE0-D3(BJ)": 555, "r²SCAN-D4": 530, "ωB97M(2)": 570, "CCSD(T)": 580}}, "species": [{"species": "Sc(Me-amd)Cp2", "spin_in_ωB97M-V": "singlet", "in_PBE0-D3(BJ)": {"ligands": [{"ligand": "Me-amd", "count": 1, "distances_Å": {"Sc–N": [2.175, 2.177]}, "summed_bond_order": 0.93, "intrinsic_charge_e": -0.39}, {"ligand": "Cp", "count": 2, "distances_Å": {"Sc–C": [2.48, 2.492, 2.495, 2.498, 2.501]}, "summed_bond_order": 0.98, "intrinsic_charge_e": -0.45}], "centre's_charge_e": {"intrinsic": 1.29, "Bader": 1.9}, "dipole_moment_D": 2.48, "highest_filled_level_eV": -5.55, "orbital_gap_eV": 4.82, "zero_point_energy_kJ_per_mol": 786.0, "entropy_at_298_K_J_per_mol_K": 583, "atoms_Å": "Sc 0.000 0.000 0.000; C -0.756 1.597 -2.965; H -1.638 2.221 -3.156; H -0.540 1.047 -3.891; H 0.082 2.273 -2.793; N -0.914 0.740 -1.829; C -1.921 -0.113 -1.735; C -2.992 -0.192 -2.780; H -3.523 0.760 -2.846; H -3.712 -0.979 -2.571; H -2.546 -0.376 -3.760; N -1.885 -0.872 -0.654; C -2.891 -1.846 -0.352; H -2.653 -2.317 0.603; H -3.894 -1.412 -0.252; H -2.950 -2.650 -1.097; C 2.228 -0.415 -1.052; H 2.727 0.404 -1.550; C 1.332 -1.327 -1.649; H 1.012 -1.318 -2.679; C 0.902 -2.227 -0.659; H 0.200 -3.034 -0.798; C 1.529 -1.872 0.556; H 1.407 -2.373 1.505; C 2.357 -0.759 0.306; H 2.972 -0.251 1.032; C 0.723 1.849 1.486; H 1.701 2.279 1.334; C 0.416 0.765 2.336; H 1.119 0.214 2.941; C -0.966 0.521 2.247; H -1.509 -0.256 2.766; C -1.519 1.458 1.349; H -2.552 1.510 1.045; C -0.477 2.280 0.884; H -0.577 3.082 0.169"}}, {"species": "Sc(Me-amd)Cp", "spin_in_ωB97M-V": "doublet", "spins_relaxed_in_DFT": ["doublet"], "in_PBE0-D3(BJ)": {"ligands": [{"ligand": "Me-amd", "count": 1, "distances_Å": {"Sc–N": [2.138, 2.145]}, "summed_bond_order": 0.97, "intrinsic_charge_e": -0.4}, {"ligand": "Cp", "count": 1, "distances_Å": {"Sc–C": [2.464, 2.471, 2.484, 2.488, 2.498]}, "summed_bond_order": 0.91, "intrinsic_charge_e": -0.57}], "centre's_charge_e": {"intrinsic": 0.97, "Bader": 1.5}, "atoms_Å": "Sc 0.000 0.000 0.000; C 3.304 0.766 0.681; H 4.075 -0.015 0.664; H 3.060 0.954 1.726; H 3.756 1.683 0.283; N 2.110 0.383 -0.020; C 2.153 0.106 -1.322; C 3.439 0.188 -2.085; H 3.839 1.202 -2.027; H 4.182 -0.473 -1.634; H 3.318 -0.081 -3.130; N 0.995 -0.239 -1.877; C 0.891 -0.557 -3.274; H 1.171 0.280 -3.925; H -0.146 -0.806 -3.501; H 1.499 -1.424 -3.560; C -1.689 0.685 1.688; H -1.424 1.425 2.430; C -1.552 -0.711 1.824; H -1.165 -1.231 2.688; C -2.014 -1.314 0.637; H -2.054 -2.375 0.440; C -2.444 -0.287 -0.230; H -2.858 -0.424 -1.218; C -2.234 0.955 0.413; H -2.492 1.928 0.023"}}, {"species": "Cp", "spin_in_ωB97M-V": "doublet", "in_PBE0-D3(BJ)": {"bond_lengths_Å": {"C–H": [1.08], "C–C": [1.36, 1.37, 1.42, 1.44, 1.47]}, "atoms_Å": "C 0.000 0.000 0.000; H 0.212 0.166 -1.048; C 0.111 0.969 1.029; H 0.420 1.994 0.902; C -0.247 0.355 2.200; H -0.275 0.806 3.182; C -0.596 -1.044 1.906; H -0.916 -1.769 2.640; C -0.442 -1.245 0.572; H -0.614 -2.160 0.027"}}, {"species": "ScCp2", "spin_in_ωB97M-V": "doublet", "spins_relaxed_in_DFT": ["doublet"], "in_PBE0-D3(BJ)": {"ligands": [{"ligand": "Cp", "count": 2, "distances_Å": {"Sc–C": [2.391, 2.424, 2.425, 2.479, 2.48]}, "summed_bond_order": 1.05, "intrinsic_charge_e": -0.58}], "centre's_charge_e": {"intrinsic": 1.16, "Bader": 1.52}, "atoms_Å": "Sc 0.000 0.000 0.000; C -0.512 2.367 0.089; H -0.660 2.861 1.038; C -1.526 1.815 -0.725; H -2.581 1.784 -0.491; C -0.926 1.308 -1.893; H -1.442 0.821 -2.709; C 0.465 1.541 -1.814; H 1.193 1.294 -2.572; C 0.728 2.201 -0.584; H 1.688 2.565 -0.249; C 1.452 -1.349 1.335; H 2.407 -0.965 1.662; C 1.211 -2.096 0.151; H 1.945 -2.362 -0.595; C -0.151 -2.472 0.145; H -0.646 -3.049 -0.623; C -0.755 -1.964 1.312; H -1.791 -2.086 1.591; C 0.228 -1.269 2.052; H 0.082 -0.795 3.011"}}, {"species": "Me-amd", "spin_in_ωB97M-V": "doublet", "in_PBE0-D3(BJ)": {"bond_lengths_Å": {"C–H": [1.09, 1.1], "C–N": [1.32, 1.33, 1.43], "C–C": [1.5]}, "atoms_Å": "C 0.000 0.000 0.000; H -0.305 0.853 -0.605; H 0.643 0.364 0.812; H -0.892 -0.425 0.479; N 0.674 -0.959 -0.820; C 1.104 -2.068 -0.248; C 0.920 -2.362 1.213; H -0.140 -2.379 1.479; H 1.360 -3.327 1.449; H 1.391 -1.594 1.831; N 1.739 -3.004 -0.951; C 1.951 -2.793 -2.351; H 1.500 -3.632 -2.890; H 1.565 -1.849 -2.737; H 3.027 -2.865 -2.543"}}, {"species": "Sc(CH3NC(CH3)NCH2)Cp2", "spin_in_ωB97M-V": "doublet", "spins_relaxed_in_DFT": ["doublet"], "in_PBE0-D3(BJ)": {"ligands": [{"ligand": "CH3NC(CH3)NCH2", "count": 1, "distances_Å": {"Sc–N": [2.177, 2.213]}, "summed_bond_order": 0.88, "intrinsic_charge_e": -0.43}, {"ligand": "Cp", "count": 2, "distances_Å": {"Sc–C": [2.474, 2.482, 2.485, 2.49, 2.491]}, "summed_bond_order": 1.01, "intrinsic_charge_e": -0.43}], "centre's_charge_e": {"intrinsic": 1.29, "Bader": 1.89}, "atoms_Å": "Sc 0.000 0.000 0.000; C -0.829 1.184 3.051; H -0.454 1.591 3.983; H -1.894 1.060 2.917; N -0.019 0.829 2.051; C 1.319 0.925 2.078; C 2.042 1.445 3.273; H 1.812 0.835 4.151; H 3.119 1.452 3.126; H 1.715 2.464 3.500; N 1.889 0.518 0.952; C 3.308 0.510 0.772; H 3.542 0.122 -0.221; H 3.750 1.512 0.840; H 3.827 -0.129 1.498; C -0.211 2.399 -0.635; H 0.146 3.131 0.072; C 0.550 1.781 -1.644; H 1.592 1.970 -1.856; C -0.276 0.850 -2.306; H 0.014 0.216 -3.131; C -1.555 0.905 -1.710; H -2.412 0.313 -1.993; C -1.512 1.859 -0.677; H -2.325 2.120 -0.016; C -1.472 -1.980 0.171; H -2.537 -1.826 0.266; C -0.762 -2.128 -1.036; H -1.184 -2.099 -2.029; C 0.600 -2.301 -0.723; H 1.402 -2.436 -1.434; C 0.729 -2.281 0.682; H 1.650 -2.377 1.235; C -0.548 -2.082 1.234; H -0.779 -1.995 2.285"}}, {"species": "H", "spin_in_ωB97M-V": "doublet"}, {"species": "Sc(CH3)Cp2", "spin_in_ωB97M-V": "singlet", "in_PBE0-D3(BJ)": {"ligands": [{"ligand": "CH3", "count": 1, "distances_Å": {"Sc–C": [2.224]}, "summed_bond_order": 0.74, "intrinsic_charge_e": -0.48}, {"ligand": "Cp", "count": 2, "distances_Å": {"Sc–C": [2.467, 2.468, 2.469, 2.47, 2.473]}, "summed_bond_order": 1.02, "intrinsic_charge_e": -0.43}], "centre's_charge_e": {"intrinsic": 1.34, "Bader": 1.83}, "atoms_Å": "Sc 0.000 0.000 0.000; C -1.777 -1.304 -0.298; H -2.723 -0.911 0.086; H -1.931 -1.547 -1.357; H -1.605 -2.268 0.201; C -1.561 1.812 0.616; H -2.527 1.832 0.135; C -1.250 1.128 1.805; H -1.937 0.536 2.390; C 0.121 1.326 2.077; H 0.665 0.934 2.924; C 0.655 2.138 1.056; H 1.679 2.467 0.977; C -0.383 2.434 0.149; H -0.293 3.040 -0.741; C 1.284 -0.653 -2.003; H 0.867 -0.445 -2.978; C 1.085 -1.830 -1.256; H 0.480 -2.674 -1.548; C 1.790 -1.695 -0.043; H 1.833 -2.429 0.749; C 2.432 -0.439 -0.044; H 3.051 -0.040 0.745; C 2.117 0.207 -1.257; H 2.455 1.187 -1.560"}}, {"species": "CH3NCNCH3", "spin_in_ωB97M-V": "singlet", "in_PBE0-D3(BJ)": {"bond_lengths_Å": {"C–H": [1.09], "C–N": [1.21, 1.44]}, "atoms_Å": "C 0.000 0.000 0.000; H 0.836 -0.101 0.694; H -0.119 1.063 -0.217; H -0.908 -0.365 0.488; N 0.309 -0.707 -1.219; C -0.330 -1.608 -1.723; N -0.828 -2.584 -2.246; C -1.833 -2.596 -3.281; H -2.715 -3.130 -2.923; H -1.450 -3.139 -4.146; H -2.132 -1.594 -3.599"}}, {"species": "Sc(CH3NC(CH2)NCH3)Cp", "spin_in_ωB97M-V": "singlet", "in_PBE0-D3(BJ)": {"ligands": [{"ligand": "CH3NC(CH2)NCH3", "count": 1, "distances_Å": {"Sc–N": [1.959, 1.979]}, "summed_bond_order": 1.74, "intrinsic_charge_e": -0.81}, {"ligand": "Cp", "count": 1, "distances_Å": {"Sc–C": [2.471, 2.471, 2.49, 2.492, 2.508]}, "summed_bond_order": 0.84, "intrinsic_charge_e": -0.53}], "centre's_charge_e": {"intrinsic": 1.33, "Bader": 1.91}, "atoms_Å": "Sc 0.000 0.000 0.000; C -2.646 -2.674 0.080; H -3.228 -2.845 0.973; H -2.849 -3.292 -0.780; C -1.696 -1.718 0.043; N -1.360 -0.864 1.114; C -2.079 -1.015 2.340; H -1.955 -2.019 2.765; H -3.155 -0.850 2.206; H -1.713 -0.290 3.068; N -0.882 -1.413 -1.067; C -1.084 -2.183 -2.256; H -2.107 -2.082 -2.641; H -0.397 -1.846 -3.033; H -0.907 -3.253 -2.087; C 2.163 1.152 -0.323; H 2.889 0.728 -1.001; C 2.068 0.893 1.063; H 2.705 0.229 1.630; C 1.008 1.665 1.581; H 0.679 1.683 2.609; C 0.441 2.397 0.518; H -0.389 3.085 0.593; C 1.155 2.082 -0.661; H 0.975 2.495 -1.643"}}, {"species": "CpH", "spin_in_ωB97M-V": "singlet", "in_PBE0-D3(BJ)": {"bond_lengths_Å": {"C–H": [1.08, 1.1], "C–C": [1.34, 1.46, 1.49]}, "atoms_Å": "C 0.000 0.000 0.000; H 0.325 -0.948 -0.406; C 0.649 1.281 -0.261; H 1.522 1.412 -0.886; C -0.007 2.250 0.396; H 0.232 3.304 0.401; C -1.150 1.647 1.142; H -2.112 2.072 0.831; H -1.077 1.830 2.221; C -1.049 0.194 0.814; H -1.726 -0.560 1.188"}}, {"species": "ScHCp2", "spin_in_ωB97M-V": "singlet", "in_PBE0-D3(BJ)": {"ligands": [{"ligand": "Cp", "count": 2, "distances_Å": {"Sc–C": [2.451, 2.455, 2.457, 2.457, 2.461]}, "summed_bond_order": 1.03, "intrinsic_charge_e": -0.42}, {"ligand": "H", "count": 1, "distances_Å": {"Sc–H": [1.827]}, "summed_bond_order": 0.76, "intrinsic_charge_e": -0.39}], "centre's_charge_e": {"intrinsic": 1.23, "Bader": 1.8}, "atoms_Å": "Sc 0.000 0.000 0.000; C -2.253 -0.831 -0.488; H -2.710 -1.531 0.197; C -1.454 -1.165 -1.602; H -1.195 -2.162 -1.924; C -1.054 0.036 -2.223; H -0.438 0.118 -3.106; C -1.607 1.108 -1.492; H -1.475 2.159 -1.706; C -2.350 0.575 -0.419; H -2.882 1.141 0.328; C 2.427 0.246 -0.248; H 2.822 1.180 -0.619; C 2.191 -0.071 1.107; H 2.362 0.575 1.952; C 1.671 -1.380 1.156; H 1.377 -1.909 2.051; C 1.586 -1.873 -0.163; H 1.232 -2.849 -0.457; C 2.054 -0.866 -1.033; H 2.119 -0.937 -2.108; H -0.322 1.096 1.426"}}, {"species": "CH3NC(CH3)NCH2", "spin_in_ωB97M-V": "singlet", "in_PBE0-D3(BJ)": {"bond_lengths_Å": {"C–H": [1.09, 1.1], "C–N": [1.26, 1.41, 1.45], "C–C": [1.49]}, "atoms_Å": "C 0.000 0.000 0.000; H 0.338 0.836 0.622; H -0.428 0.242 -0.972; N 0.085 -1.205 0.350; C 0.632 -1.557 1.596; C -0.352 -1.574 2.720; H 0.131 -1.961 3.614; H -0.730 -0.567 2.913; H -1.211 -2.197 2.462; N 1.830 -1.924 1.765; C 2.731 -1.918 0.635; H 2.240 -2.145 -0.317; H 3.212 -0.939 0.535; H 3.522 -2.647 0.812"}}], "relaxed_again_in_plane_waves": {"method": "From the same search, relaxed in rev-vdW-DF2 with the spin held, and with vibrations by finite differences. Its entropy is harmonic, at 1 bar, with softer modes raised to 50 cm⁻¹.", "species": [{"species": "Sc(Me-amd)Cp2", "in_rev-vdW-DF2": {"spin": "singlet", "entropy_at_298_K_J_per_mol_K": 602, "wavenumbers_cm⁻¹_(imaginary_as_negative)": "-12 24 36 40 58 84 88 115 120 129 189 205 213 220 229 234 254 266 290 319 374 379 543 552 571 605 605 608 610 752 758 760 762 764 772 786 834 834 834 834 862 863 865 867 948 1003 1004 1005 1006 1007 1049 1050 1051 1052 1063 1076 1087 1112 1125 1126 1136 1207 1247 1248 1342 1356 1358 1362 1364 1384 1399 1420 1425 1428 1429 1432 1433 1440 1445 1447 1452 1470 1527 2862 2872 2901 2909 2949 2993 2995 2999 3058 3116 3116 3120 3120 3133 3134 3139 3141 3149 3150"}}]}, "notes_on_the_results": {"doubts": ["ωB97M-V's energy of Sc(Me-amd)Cp2 → ScCp2 + Me-amd is 28 kJ/mol below CCSD(T)'s 477 (both electronic), so the main value is unsure.", "The DFT code warned of Me-amd in CCSD(T) (reference not lowest), so that method's value is less sure."]}, "run_times": ["search over shapes, conformers and spins, with the learned potential OrbMol-v2, 5 runs (25 to 36 atoms): 106 to 371 s each on 16 vCPUs (AMD EPYC).", "rev-vdW-DF2 relaxations and vibrations in plane waves, in the DFT code (36 atoms): 1,680 s on 16 vCPUs (AMD EPYC).", "single points in four functionals in plane waves, in the DFT code, 8 runs (25 to 36 atoms): 92 to 281 s each on 16 vCPUs (AMD EPYC).", "PBE0-D3(BJ) relaxations and vibrations, in the DFT code, 5 runs (25 to 36 atoms): 212 to 706 s each on 16 vCPUs (AMD EPYC).", "single points in four functionals, with PBE0's charges and bond orders, in the DFT code, 7 runs (25 to 36 atoms): 127 to 393 s each on 16 vCPUs (AMD EPYC).", "survey of the ways to fall apart, with the learned potential OrbMol-v2 (36 atoms): 178 s on 16 vCPUs (AMD EPYC).", "CCSD(T) in a triple-zeta basis, and MP2 in a quadruple-zeta one, in the DFT code, 4 runs (21 to 36 atoms): 31 to 149 s each on one H200.", "CCSD(T) in a triple-zeta basis, and MP2 in a quadruple-zeta one, in the DFT code, 4 runs (25 to 36 atoms): 37 to 164 s each on one H100.", "search over shapes, conformers and spins, with the learned potential OrbMol-v2, 7 runs (10 to 22 atoms): 18 to 252 s each on 4 vCPUs (AMD EPYC, Intel Xeon).", "PBE0-D3(BJ) relaxations and vibrations, in the DFT code, 6 runs (1 to 15 atoms): 3 to 70 s each on 4 vCPUs (AMD EPYC).", "single points in four functionals, with PBE0's charges and bond orders, in the DFT code, 6 runs (1 to 15 atoms): 4 to 64 s each on 4 vCPUs (AMD EPYC).", "CCSD(T) in a triple-zeta basis, and MP2 in a quadruple-zeta one, in the DFT code, 3 runs (10 to 11 atoms): 31 to 84 s each on 8 vCPUs (AMD EPYC).", "single points in four functionals in plane waves, in the DFT code, 8 runs (1 to 22 atoms): 71 to 254 s each on 8 vCPUs (AMD EPYC).", "PBE0-D3(BJ) relaxations and vibrations, in the DFT code, 2 runs (21 to 22 atoms): 383 to 736 s each on 8 vCPUs (AMD EPYC).", "single points in four functionals, with PBE0's charges and bond orders, in the DFT code, 2 runs (21 to 22 atoms): 206 to 370 s each on 8 vCPUs (AMD EPYC).", "CCSD(T) in a triple-zeta basis, and MP2 in a quadruple-zeta one, in the DFT code, 3 runs (14 to 15 atoms): 31 to 673 s each on 16 vCPUs (AMD EPYC, Intel Xeon).", "CCSD(T) in a triple-zeta basis, and MP2 in a quadruple-zeta one, in the DFT code (1 atoms): 2 s on 4 vCPUs (AMD EPYC).", "search for a saddle point, with the learned potential OrbMol-v2, 3 runs (36 atoms): 970 to 1,141 s each on 16 vCPUs (AMD EPYC).", "PBE0-D3(BJ) saddle search and vibrations, in the DFT code, 2 runs (36 atoms): 383 to 1,041 s each on 16 vCPUs (AMD EPYC)."]}